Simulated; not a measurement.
{"formula": "CaGaN", "space_group": "P4/nmm", "property": "dilute substitutional solute", "of": {"solute": "Ta"}, "method": {"name": "r²SCAN supercell, relaxed in a fixed cell and corrected for its strain", "program": "dft", "known_error": "In pure non-magnetic metals, plain r²SCAN missed 22 measured heats of solution by 0.13 eV on average and up to 0.5, 32 changes of volume by 0.6 Å³ and up to 3.8, with transition metals' the worst, and 18 bindings with a vacancy by 0.07 eV and up to 0.2, and all three heats at saturation were 0.3 to 0.7 eV too high; no compound was checked."}, "notes": ["One atom of Ta took the place of one of Ca or Ga or N in a supercell of 48 atoms that repeats every 10.1 Å, and the atoms were relaxed in the fixed cell. Each of three unlike sites was calculated."], "caution": "Some of these results are doubtful; see the notes after them.", "structure": {"origin_choice": 2, "cell": {"a": 3.562, "c": 7.503}, "sites": [["Ca", "2c", 0.25, 0.25, 0.1488], ["Ga", "2c", 0.25, 0.25, 0.5822], ["N", "2c", 0.25, 0.25, 0.8276]], "relaxed_in": "r²SCAN", "starting_structure": "a measured one from the Crystallography Open Database"}, "values": {"replaces": "Ca", "heat_of_solution_from_its_element_eV": -2.23, "chemical_potential_of_the_replaced_atom_for_that_heat_from_its_element_eV": -1.28, "heat_of_solution_at_saturation_eV": 0.97, "change_of_volume_Å3_per_solute_atom": -15.1}, "ground_state": {"method": "r²SCAN", "program": "dft", "energy_above_hull_meV_per_atom": 0, "magnetic_order": "none"}, "notes_on_the_results": {"notes": ["Its heat of solution on Ca is −2.23 eV, counted from bcc Ta (space group Im-3m), so dissolving it gives off heat. That is for the growth of the host that favours the solute most, with a chemical potential, counted from the element at 0 K, of −1.28 eV for Ca, in equilibrium with solid GaN from the Materials Project. The heat would be 0.22 eV on Ga and 3.46 eV on N, in the growth that favours each. So those differences needn't be site preferences. The Ta prefers the site of Ca to that of Ga by 2.68 eV where the host is grown poorest in Ca, the site of Ca to that of Ga by 1.97 eV where it is poorest in Ga, and the site of Ca to that of Ga by 2.05 eV where it is poorest in N. At saturation the heat on Ca is 0.97 eV, with chemical potentials, counted from the elements at 0 K, of −3.20 eV for Ta and −1.28 eV for Ca, in equilibrium with solid CaGa₂ from the Materials Project, solid GaN from the Materials Project and solid Ca₂TaN₃ (structure by analogy). That heat depends on how stable solid Ca₂TaN₃ really is, for which only a predicted structure was used. The higher the heat at saturation, the less dissolves.", "With the Ta on Ca, relaxing moves the nearest atoms: 5 N by 0.26 to 0.39 Å inwards. The Ta ends 0.23 Å off the site, and as nearest neighbours has 5 N at 1.92 to 2.16 Å. By the cell's stress and the host's bulk modulus, each atom of Ta would shrink the crystal by 15.1 Å³, or 95% of a mean atom's volume. For the fixed cell's strain, 0.06 eV has been taken off its energy there. For a large misfit, larger cells changed the heats by up to 0.2 eV in our three tests, and may change them by more. The Ta has next to no moment.", "On Ga the Ta would change the volume by +0.0 Å³, and has 1 N at 1.79 Å.", "With the Ta on N, a check fails. Of the 21 atoms over 5.0 Å away, it moves 1 by more than the 0.5 Å that is allowed. The largest such move is Ga's 2.21 Å, so the supercell may be too small for it, or the crystal unstable. It seems to shift the Fermi level of so small a supercell, which can make its energy far too high. That bears only on a much dearer site's figure.", "No site between the atoms was calculated. Each cell was relaxed again after the Ta had been pushed 0.3 Å off its place, so that no symmetry could hold it. That lowered the cell's energy by 4.08 eV for the lone Ta on N, and the results above are for that form. A lower form may still have been missed. Zero-point motion and the entropy of vibrations are left out."]}, "run_times": {"this_property": ["Choice of a supercell: 4 s on 16 vCPUs (AMD EPYC).", "r²SCAN single point, 3 runs (6 atoms, 1,600 k-points): 12 to 13 s each on 4 vCPUs (AMD EPYC), summing to 37 s.", "r²SCAN single point, 8 runs (48 atoms): from 22 s (3×3×3 k-mesh, spin-polarised) to 8.8 min (200 k-points, spin-polarised) on 16 vCPUs, summing to 15 min.", "r²SCAN relaxation in a fixed cell, 11 runs (48 atoms, 3×3×3 k-mesh): from 19 s (5 steps) to 3.3 min (17 steps) on 16 vCPUs, summing to 13 min.", "Together these used 7.4 vCPU-hours.", "Its runs, timed or not, include those on the perfect crystal, but not any shared ones behind its elements' energies and its competing phases."]}}